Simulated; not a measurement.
{"formula": "Yb4Mn2Sn5", "space_group": "C2/m", "property": "orbital make-up of the electronic states", "method": {"name": "r²SCAN, with Löwdin's projections of the states", "program": "our DFT code", "known_error": "In our tests on 61 crystals, our DFT code and VASP agreed within 0.05 eV on a centre and 1 point on a share nine times in ten, but another choice of orbitals often changes a share by 10 to 60% of itself, and typically moves a centre by 0.1 eV, or by 0.3 for an early metal's d and 0.7 for a metal's p."}, "notes": ["Our DFT code projects the states on free atoms' orbitals, made orthogonal by Löwdin's method, and our own script averages over energy, so counts and shares are approximate.", "A shell's centre is the mean energy of the middle 80% of its filled states, over all its element's atoms, and its marks are the means around their 10% and 90% points. Its count includes its share of the bonds, so a formally empty shell has one too.", "Energies are from the Fermi level, and states are counted down to −12 eV, or −17 for Yb 5d, Sn 5s and Sn 5p. A shell may have gaps between its marks, so its centre is a mean and needn't be a level. Weight in a distant band can pull a mark far out, and the centre too.", "Densities of states are of both spins, and are converged to about 5%, except beside narrow peaks and in dips. Those at the Fermi level are averaged over about 0.1 eV, so beside a steep edge they take in its tail.", "The rest of the states lies in shells that aren't named, such as most elements' outer s, or in no orbital, as between the atoms. Most metals' empty p shells aren't projected on, so their neighbours' counts and shares take in part of that weight.", "The d shell of Yb is wide enough to take in part of the neighbours' states, so its weight in the filled states and at the Fermi level can be too high.", "These states are calculated without spin–orbit coupling, which would split Sn 5p and Yb 4f.", "The remaining notes are on the crystal's structure and ground state.", "r²SCAN binds trivalent Yb too weakly, by about 0.6 eV for each Yb atom beyond its usual error, and divalent YbCl₂ by 0.4, in our tests against measurement. It also puts Yb's filled 4f levels too high, which narrows the gap of a compound of divalent Yb or closes it.", "r²SCAN can give a metal moments that are too large, or that the real one lacks, and can choose the wrong order."], "caution": "The crystal's structure or ground state is in some doubt; see the notes after the results.", "structure": {"cell": {"a": 16.74, "b": 4.538, "c": 7.612, "beta": 105.87}, "sites": [["Yb", "4i", 0.352, 0, 0.0677], ["Yb", "4i", 0.423, 0, 0.6432], ["Mn", "4i", 0.2245, 0, 0.6064], ["Sn", "2a", 0, 0, 0], ["Sn", "4i", 0.0685, 0, 0.6577], ["Sn", "4i", 0.1941, 0, 0.2317]], "relaxed_in": "r²SCAN", "starting_structure": "a calculated one from the Materials Project"}, "values": {"filled_shells": {"Yb 5d": {"electrons_per_atom": 1.8, "centre_eV": -3.29, "lower_mark_eV": -8.2, "upper_mark_eV": -0.6}, "Yb 4f": {"electrons_per_atom": 13.8, "centre_eV": -0.29, "lower_mark_eV": -0.4, "upper_mark_eV": -0.2}, "Mn 3d": {"electrons_per_atom": 5.5, "centre_eV": -3.52, "lower_mark_eV": -4.2, "upper_mark_eV": -1.5}, "Sn 5s": {"electrons_per_atom": 1.3, "centre_eV": -7.57, "lower_mark_eV": -9.3, "upper_mark_eV": -3.7}, "Sn 5p": {"electrons_per_atom": 3.0, "centre_eV": -2.45, "lower_mark_eV": -5.2, "upper_mark_eV": -0.8}}, "states_at_the_fermi_level_per_eV_per_atom": 0.72, "mean_states_per_eV_per_atom_in_ranges_from_the_fermi_level": {"−1.5 to 0 eV": 3.8, "−0.3 to 0 eV": 9.06, "0 to 0.3 eV": 0.4, "0 to 1.5 eV": 0.66}, "shares_at_the_fermi_level_percent": {"Yb 4f": 68, "Sn 5p": 12, "Yb 5d": 10, "Mn 3d": 6, "Sn 5s": 2, "the rest": 2}, "states_at_the_fermi_level_per_eV_per_atom_of_its_element": {"Yb 5d": 0.2, "Yb 4f": 1.36, "Mn 3d": 0.24, "Sn 5s": 0.024, "Sn 5p": 0.19}}, "ground_state": {"method": "r²SCAN", "program": "our DFT code", "energy_above_hull_meV_per_atom": 0, "magnetic_order": "antiferromagnetic"}, "notes_on_the_results": {"notes": ["Within 1.5 eV of the Fermi level the density of states, per eV and atom and averaged over about 0.1 eV, is highest (20.01) at −0.30 eV. It stays above half of that from −0.42 to −0.18 eV. Within 1.5 eV of the Fermi level it is lowest (0.38) at +0.25 eV.", "The remaining notes are on the crystal's structure and ground state.", "Spin–orbit coupling takes the ground state's density of states at the Fermi level from 0.72 to 2.74 per eV per atom. So large a change may come from a sharp peak, and is then unreliable."]}, "run_times": {"this_property": ["Our DFT code, r²SCAN single point with density of states (11 atoms, 320 k-points, 2,025-point k-mesh for the density of states, spin-polarised): 8.6 min on 16 vCPUs (AMD EPYC)."]}}